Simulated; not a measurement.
{"formula": "KInAs2O7", "space_group": "P-1", "property": "band gap", "method": {"name": "HSE06, without phonons or spin–orbit coupling, but for the values that name the coupling", "program": "dft", "known_error": "In our tests on crystals other than halides to which it gave 4 to 6 eV, HSE06 missed 14 measured band gaps by 0.4 eV on average, nearly always too narrow, and 28 edges of absorption by as much, either way."}, "notes": ["Coordinates of k are in the reciprocal axes of the conventional cell."], "structure": {"cell": {"a": 7.729, "b": 8.57, "c": 10.51, "alpha": 88.49, "beta": 89.78, "gamma": 73.97}, "sites": [["K", "2i", 0.1547, 0.457, 0.1759], ["K", "2i", 0.1819, 0.9399, 0.3234], ["In", "2i", 0.2338, 0.7391, 0.908], ["In", "2i", 0.2349, 0.2301, 0.6008], ["As", "2i", 0.1227, 0.6687, 0.6062], ["As", "2i", 0.1617, 0.1482, 0.927], ["As", "2i", 0.4396, 0.3262, 0.8533], ["As", "2i", 0.4513, 0.7943, 0.6348], ["O", "2i", 0.0116, 0.2913, 0.0057], ["O", "2i", 0.0118, 0.7817, 0.4841], ["O", "2i", 0.0674, 0.7803, 0.7373], ["O", "2i", 0.0941, 0.4844, 0.6229], ["O", "2i", 0.1097, 0.1664, 0.772], ["O", "2i", 0.1922, 0.9651, -0.0051], ["O", "2i", 0.2683, 0.4923, 0.8648], ["O", "2i", 0.3345, 0.2661, 0.4144], ["O", "2i", 0.3323, 0.97, 0.5688], ["O", "2i", 0.3522, 0.6473, 0.5755], ["O", "2i", 0.366, 0.6553, 0.0907], ["O", "2i", 0.3731, 0.1839, 0.9516], ["O", "2i", 0.4543, 0.7734, 0.7939], ["O", "2i", 0.4658, 0.2484, 0.7069]], "relaxed_in": "r²SCAN", "starting_structure": "a calculated one from the Materials Cloud three-dimensional crystals database, as copied in the data set Massive Atomic Diversity"}, "values": {"band_gap_eV": 4.79, "gap_type": "indirect", "valence_top_at": "zone-boundary point k = (0.5, 0.5, 0)", "conduction_bottom_at": "Γ", "least_direct_gap_eV": 4.82, "least_direct_gap_at": "Γ", "band_gap_with_spin_orbit_eV": 4.79}, "ground_state": {"method": "r²SCAN", "program": "dft", "energy_above_hull_meV_per_atom": 0, "band_gap_eV": 3.59, "magnetic_order": "none"}, "notes_on_the_results": {"notes": ["Spin–orbit coupling doesn't change the gap in r²SCAN on this structure, and so is taken not to change HSE06's."]}, "run_times": {"this_property": ["HSE06 single point with band energies (44 atoms, 8 k-points, bands at 5 k-points): 33 s on 32 vCPUs (AMD EPYC).", "r²SCAN+SOC single point with band energies (44 atoms, 18 k-points, with a search for the band edges over many further k-points): 50 s on 16 vCPUs (AMD EPYC).", "Together these used 31 vCPU-minutes.", "Of these, the runs added for a study of the band edges with spin–orbit coupling (methods run: r²SCAN+SOC) used 13 vCPU-minutes.", "A calculation may also rest on runs that weren't added for it."]}}